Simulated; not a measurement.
{"series": "XPS lines: one dangling bond's passivants (at H148, a dangling bond on Si, backed by three O) in a stack of nitrided SiO₂ on Si(001), by the passivant", "what_changes": "the passivant. The atom with the hole differs too, as each member says", "about": "These values are gathered from the members' own records, and the series may have further members that aren't given here. A pair of members is compared in the methods that have both. The methods disagree on it if two put it in opposite orders, each by more than any stated margin, and it's otherwise too close to tell if one is within that margin. Signs are counted likewise. A percentage is null where the mean size is within the margin. Agreement between methods doesn't show that they're right.", "quantities": [{"quantity": "the change that the defect makes in an atom's O 1s binding energy, in eV, with the defect in charge 0", "methods_and_checks": ["XPS binding energies by ΔSCF in VASP 6.6.1, with plane waves to 420 eV and PAW potentials, in the screened hybrid HSE06, the meta-GGA r²SCAN and the GGA PBEsol, each self-consistent. A binding energy is the total energy with one core electron taken from one atom, less the ground state's, with the atoms held. The valence electrons relax about the hole. The hole is spherical and has no spin, and the other core electrons are frozen, so there are no multiplets, spin–orbit splittings, satellites or widths. The structures were relaxed beforehand in our DFT code's HSE06. The runs have the one k-point (¼, ¼, ¼). The electron leaves the cell, and the hole's periodic images are removed by this study's own solution of Komsa and Pasquarello's model, with the layers' calculated optical permittivities. That leaves a lone hole at its nearest interface, with the thick layer on each side going on for ever, and with any layer of under 8.5 Å between them as it is. No layer has free carriers. The defect has the lowest form that a search found near its site, from starts that were built by rule or proposed by learned potentials. It's named as it was built, and its bonds show what it became. Only a few of the added and near atoms have a hole. Most near ones were picked for a bond to an added atom or for the largest change of their potential in our DFT code, so they aren't typical. Each charge has the spin that a search for lower electronic states found in our DFT code, and keeps it with the hole. Of the charges that stayed at the defect, those given are up to three that HSE06 has lowest as the Fermi level crosses the gap of Si, with the one at its top, and the neutral one of a bare O vacancy. None under −4 was tried, and those over +4 only for some impurities and added protons. The defect's own images are removed by that model too, with static permittivities, and its cell is lined up with the clean stack at the far atoms. Each binding energy is calculated as a difference from the same line in a gas, and put on an absolute scale by the measured O 1s at 539.9 eV in H₂O (as given in Huang, J. Chem. Theory Comput., 20, 7990, 2024). A shift uses no measured value. The valence edge of Si is its bulk's, at the layer's middle in the clean stack, in each functional's own bands, and a crystal's includes spin–orbit coupling. Its distance from this cell's last filled level is our DFT code's, with r²SCAN's for PBEsol. A measurement from the Fermi level is higher by that level's height over the edge. Against measurements, this study's HSE06 values (r²SCAN's at metals) were off on average by 0.32 eV (28.4%) in 55 shifts of atoms at interfaces or defects (with the right sign in 50 of the 51 of 0.3 eV or more), 0.33 eV (12.1%) in 16 shifts between layers (with the right sign in 16 of the 16 of 0.3 eV or more) and 0.42 eV (42% of a typical shift of 1 eV) in 38 lines counted from another element's or from a metal's Fermi level. Our marks are 25% with nine right signs in ten for each of the first two groups, and 0.5 eV for the third. By those, the first misses. Without GeO₂'s values, whose miss led us to change Ge's PAW file, the first group was 0.29 eV (26.6%) off, and the first misses. 49 more measured values have no calculated one. A measured peak's assignment to a bonding is itself often inferred, and some were measured on another shell, as Ga's and Ge's 3d. Of the shifts in the first two groups, O's 12 were 0.50 eV (32.1%) off. As a test of the frozen core, HSE06's shifts between gas molecules were set against all-electron ΔSCF in PySCF: O 1s was, on average over 15 shifts, 0.02 eV (1%) off. Each value is one atom's, in one small model, and atoms of one bonding differ by a few tenths of an eV in a glass. The core is frozen but for the hole."], "members": [{"member": "a dangling bond on Si, backed by three O, with Cl (built at H148), 5.7 Å into the amorphous SiO₂ from interface 2: O196, 2.1 Å from the defect's centre, with bonds to two Si", "HSE06": 0.3, "r²SCAN": 0.3, "PBEsol": 0.28}, {"member": "a dangling bond on Si, backed by three O, with F (built at H148), 5.6 Å into the amorphous SiO₂ from interface 2: O206, 2.0 Å from the defect's centre, with bonds to two Si", "HSE06": 0.37, "r²SCAN": 0.35, "PBEsol": 0.34}, {"member": "a dangling bond on Si, backed by three O, with OH (built at H148), 5.4 Å into the amorphous SiO₂ from interface 2: O211, 2.8 Å from the defect's centre, with bonds to two Si", "HSE06": 0.35, "r²SCAN": 0.35, "PBEsol": 0.35}, {"member": "a dangling bond on Si, backed by three O, with P in place of the Si (built at H148 and Si147), 5.9 Å into the amorphous SiO₂ from interface 2: O196, bonded to the added P, with bonds to one P and one Si", "HSE06": -0.01, "r²SCAN": 0.0, "PBEsol": 0.0}, {"member": "a dangling bond on Si, backed by three O, with P in place of the Si (built at H148 and Si147), 5.9 Å into the amorphous SiO₂ from interface 2: O199, bonded to the added P, with bonds to one P and one Si", "HSE06": 0.08, "r²SCAN": 0.09, "PBEsol": 0.08}], "agreement": {"margin": 0.1, "all methods": {"on_each_member's_sign": {"agree": 3, "disagree": 0, "too_close_to_tell": 2}, "on_each_pair's_order": {"agree": 6, "disagree": 0, "too_close_to_tell": 4}}, "r²SCAN against HSE06": {"on_each_member's_sign": {"agree": 3, "disagree": 0, "too_close_to_tell": 2}, "on_each_pair's_order": {"agree": 6, "disagree": 0, "too_close_to_tell": 4}, "mean_difference": 0.0, "mean_absolute_difference_as_percent_of_the_mean_size": 3.6, "mean_absolute_difference_in_changes_between_members_as_percent_of_their_mean_size": 6.8}, "PBEsol against HSE06": {"on_each_member's_sign": {"agree": 3, "disagree": 0, "too_close_to_tell": 2}, "on_each_pair's_order": {"agree": 6, "disagree": 0, "too_close_to_tell": 4}, "mean_difference": -0.008, "mean_absolute_difference_as_percent_of_the_mean_size": 5.4, "mean_absolute_difference_in_changes_between_members_as_percent_of_their_mean_size": 9.7}}}, {"quantity": "the change that the defect makes in an atom's Si 2p binding energy, in eV, with the defect in charge 0", "methods_and_checks": ["XPS binding energies by ΔSCF in VASP 6.6.1, with plane waves to 420 eV and PAW potentials, in the screened hybrid HSE06, the meta-GGA r²SCAN and the GGA PBEsol, each self-consistent. A binding energy is the total energy with one core electron taken from one atom, less the ground state's, with the atoms held. The valence electrons relax about the hole. The hole is spherical and has no spin, and the other core electrons are frozen, so there are no multiplets, spin–orbit splittings, satellites or widths. The structures were relaxed beforehand in our DFT code's HSE06. The runs have the one k-point (¼, ¼, ¼). The electron leaves the cell, and the hole's periodic images are removed by this study's own solution of Komsa and Pasquarello's model, with the layers' calculated optical permittivities. That leaves a lone hole at its nearest interface, with the thick layer on each side going on for ever, and with any layer of under 8.5 Å between them as it is. No layer has free carriers. The defect has the lowest form that a search found near its site, from starts that were built by rule or proposed by learned potentials. It's named as it was built, and its bonds show what it became. Only a few of the added and near atoms have a hole. Most near ones were picked for a bond to an added atom or for the largest change of their potential in our DFT code, so they aren't typical. Each charge has the spin that a search for lower electronic states found in our DFT code, and keeps it with the hole. Of the charges that stayed at the defect, those given are up to three that HSE06 has lowest as the Fermi level crosses the gap of Si, with the one at its top, and the neutral one of a bare O vacancy. None under −4 was tried, and those over +4 only for some impurities and added protons. The defect's own images are removed by that model too, with static permittivities, and its cell is lined up with the clean stack at the far atoms. Each binding energy is calculated as a difference from the same line in a gas, and put on an absolute scale by the measured Si 2p at 107.3 eV in SiH₄ (as given in Ozaki, arXiv:1607.05544, 2016). A shift uses no measured value. The valence edge of Si is its bulk's, at the layer's middle in the clean stack, in each functional's own bands, and a crystal's includes spin–orbit coupling. Its distance from this cell's last filled level is our DFT code's, with r²SCAN's for PBEsol. A measurement from the Fermi level is higher by that level's height over the edge. Against measurements, this study's HSE06 values (r²SCAN's at metals) were off on average by 0.32 eV (28.4%) in 55 shifts of atoms at interfaces or defects (with the right sign in 50 of the 51 of 0.3 eV or more), 0.33 eV (12.1%) in 16 shifts between layers (with the right sign in 16 of the 16 of 0.3 eV or more) and 0.42 eV (42% of a typical shift of 1 eV) in 38 lines counted from another element's or from a metal's Fermi level. Our marks are 25% with nine right signs in ten for each of the first two groups, and 0.5 eV for the third. By those, the first misses. Without GeO₂'s values, whose miss led us to change Ge's PAW file, the first group was 0.29 eV (26.6%) off, and the first misses. 49 more measured values have no calculated one. A measured peak's assignment to a bonding is itself often inferred, and some were measured on another shell, as Ga's and Ge's 3d. Of the shifts in the first two groups, Si's 36 were 0.20 eV (10.8%) off. As a test of the frozen core, HSE06's shifts between gas molecules were set against all-electron ΔSCF in PySCF: Si 2p was, on average over 5 shifts, 0.26 eV (12%) too large. Each value is one atom's, in one small model, and atoms of one bonding differ by a few tenths of an eV in a glass. The core is frozen but for the hole."], "members": [{"member": "a dangling bond on Si, backed by three O, with Cl (built at H148), 5.7 Å into the amorphous SiO₂ from interface 2: Si147, bonded to the added Cl, with bonds to three O and one Cl", "HSE06": 0.77, "r²SCAN": 0.75, "PBEsol": 0.69}, {"member": "a dangling bond on Si, backed by three O, with F (built at H148), 5.6 Å into the amorphous SiO₂ from interface 2: Si147, bonded to the added F, with bonds to three O and one F", "HSE06": 1.03, "r²SCAN": 1.02, "PBEsol": 0.95}, {"member": "a dangling bond on Si, backed by three O, with OH (built at H148), 5.4 Å into the amorphous SiO₂ from interface 2: Si147, bonded to the added O, with bonds to four O", "HSE06": 0.43, "r²SCAN": 0.44, "PBEsol": 0.39}], "agreement": {"margin": 0.1, "all methods": {"on_each_member's_sign": {"agree": 3, "disagree": 0}, "on_each_pair's_order": {"agree": 3, "disagree": 0}}, "r²SCAN against HSE06": {"on_each_member's_sign": {"agree": 3, "disagree": 0}, "on_each_pair's_order": {"agree": 3, "disagree": 0}, "mean_difference": -0.00667, "mean_absolute_difference_as_percent_of_the_mean_size": 1.8, "mean_absolute_difference_in_changes_between_members_as_percent_of_their_mean_size": 5.0}, "PBEsol against HSE06": {"on_each_member's_sign": {"agree": 3, "disagree": 0}, "on_each_pair's_order": {"agree": 3, "disagree": 0}, "mean_difference": -0.0667, "mean_absolute_difference_as_percent_of_the_mean_size": 9.0, "mean_absolute_difference_in_changes_between_members_as_percent_of_their_mean_size": 6.7}}}]}